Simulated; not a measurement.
{"formula": "Ba2ScGaO5", "space_group": "Imma", "property": "band gap under pressure", "method": {"name": "r²SCAN, from cells of slightly less and more volume with the shape and atoms relaxed, at 0 K", "program": "dft", "known_error": "In our tests of r²SCAN on nine mostly stiff crystals without moments, the gap's dE/d ln V was on average 1.0 eV from the measured one and its dE/dP 7 meV per GPa, though a soft crystal's error per GPa can be many times that."}, "notes": ["The remaining notes are on the crystal's structure and ground state.", "The gap in r²SCAN is typically 20 to 30% too narrow, by our tests."], "caution": "Some of these results are doubtful; see the notes after them.", "structure": {"cell": {"a": 5.903, "b": 15.39, "c": 6.053}, "sites": [["Ba", "8h", 0, 0.1185, 0.5038], ["Sc", "4a", 0, 0, 0], ["Ga", "4e", 0, 0.25, 0.0629], ["O", "4c", 0.25, 0.25, 0.25], ["O", "8g", 0.25, 0.0099, 0.25], ["O", "8h", 0, 0.1426, 0.9369]], "relaxed_in": "r²SCAN", "starting_structure": "a guess, made by putting other elements into another crystal's structure, and relaxing or resizing it with learned potentials"}, "values": {"gap_slope_with_pressure_meV_per_GPa": 7.4, "gap_slope_with_log_volume_eV": -0.85, "least_direct_gap_slope_with_log_volume_eV": -0.85, "hydrostatic_bulk_modulus_GPa": 115}, "ground_state": {"method": "r²SCAN", "program": "dft", "energy_above_hull_meV_per_atom": 11, "band_gap_eV": 3.4, "magnetic_order": "none"}, "notes_on_the_results": {"notes": ["With 2% less and more volume (steps of 0.02 in ln V), and the shape and atoms relaxed, the pressure changes by +2.40 and −2.20 GPa, which is a bulk modulus of 115 GPa. Each 1% of volume changes a by 0.33%, b by 0.40% and c by 0.27%.", "The r²SCAN gap changes by +16 meV when squeezed and by −18 meV when stretched, so dE/d ln V is −0.85 eV and dE/dP is 7.4 meV per GPa.", "The gap stays direct, so the least direct gap has nearly the same slope.", "A slope of under 1 eV in the volume is within the method's error, so even its sign is unsure.", "The remaining notes are on the crystal's structure and ground state.", "The crystal lies 11 meV per atom above another structure of this formula, one from our own calculations in space group Cmcm."]}, "run_times": {"this_property": ["r²SCAN relaxation in a fixed cell, 6 runs (18 atoms, 147 k-points): from 10 s (1 step) to 19 s (4 steps) on 16 vCPUs (AMD EPYC), summing to 96 s.", "r²SCAN single point with band energies (18 atoms, 32 k-points, bands at 46 k-points): 8 s on 16 vCPUs (AMD EPYC).", "r²SCAN single point with band energies, 2 runs (18 atoms, 32 k-points, bands at 31 k-points): 12 to 13 s each on 4 vCPUs (AMD EPYC).", "Together these used 29 vCPU-minutes."]}}